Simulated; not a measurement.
{"material": "KNbO₃/Y₀.₅Bi₀.₅ScO₃ on KTaO₃(001)", "family": "junctions of perovskite oxides", "design": {"substrate": "KTaO3", "face": "001", "first": "KNbO3", "second": "Y0.5Bi0.5ScO3"}, "junction": "KNbO₃/Y₀.₅Bi₀.₅ScO₃ on KTaO₃(001)", "structure": "perovskite", "substrate": "KTaO₃", "face": "(001)", "method": {"program": "dft", "version": "0.2.0 for most permittivities and relaxations of superlattices", "settings": "PAW at 520 eV. Each layer is relaxed in r²SCAN as a strained bulk crystal. Its band edges are those of a dielectric-dependent hybrid, which is PBE0 with its share of exact exchange set once to the inverse of the layer's electronic permittivity in r²SCAN. r²SCAN adds the shifts from a finer k-mesh and from spin–orbit coupling. The potentials at the atoms of an r²SCAN superlattice line up the two layers, whose middles are held while the interfaces relax, and the barriers are the mean of its two interfaces'."}, "check_against_measurements": {"summary": "The barrier for holes was compared with five measured junctions (Schafranek et al., 2011; Treske et al., 2015; Baniecki et al., 2017; Kim et al., 2019; Hoffmann et al., 2026), which are too few for a verdict. Two of the five are photoemission values that their authors think 0.3 and 0.4 eV too small, and two more junctions were left out since laboratories disagree. Its mean error was 0.58 eV in a value, more than the measured values' mean size of 0.34 eV, and 0.43 eV in a change between two junctions, which beats predicting no change (0.73 eV) only through one of the five. Two barriers calculated as 1.1 eV were measured as 0.16 and 0.30 eV, and one calculated as −0.54 eV as 0.15 eV. HSE06, which hadn't been chosen beforehand, did better on the same five, with 0.37 eV in a value and 0.16 eV in a change. The barrier for electrons did worse than predicting no change, with a mean error of 1.2 eV on six junctions, whose values were derived from valence offsets and gaps, or from tunnelling fits that their authors call underestimates (Kim et al., 2017 and 2019; Cho et al., 2021). Alloys and the gaps are unchecked.", "properties": {"barrier for holes": {"bar": "missed, with too few cases, an error in a change of 0.43 eV, against a bar of 0.35 and 0.73 for predicting no change, and an error in a value of 0.58 eV, against a bar of 0.17", "least_change_taken_as_resolved": "0.75 eV"}}, "failed": {"barrier for electrons": "an error in a change of 0.83 eV, against a bar of 0.13 and 0.27 for predicting no change"}}, "warnings": "An alloy is one small ordered cell, the interfaces are undoped, and the atoms don't vibrate. Whether a layer could be grown, or would relax its strain, separate or take another structure, is untested. Each bulk layer keeps a centre of inversion, so a ferroelectric is calculated unpolarised. The superlattice's free planes can polarise. In five junctions with a titanate, barring their moves in the plane changed the r²SCAN line-up by up to 0.05 eV. Relaxed in the DFT code's r²SCAN, eleven alloys' lattice constants lay from 0.1% below to 0.8% above the interpolated ones, so an alloy's strains can be out by that much. Two B cations in equal amounts are in rock-salt order, whose gap may be far from a random alloy's. The layers share an AO plane at one interface and a BO₂ plane at the other, and the barriers are the mean of the two. Those planes leave no charge even where the cations' valences differ, so any electron gas is left out.", "definitions": "The barrier for electrons is the second layer's conduction edge less the first's, and that for holes is the first's valence edge less the second's. Of the four methods, the last is the result, and the only one that the check against measurements speaks of. The substrate only sets the lattice in the plane. Strain is positive under tension, against a lattice that in an alloy is interpolated linearly between calculated ones.", "barriers_from_the_first_layer_into_the_second_eV": {"r²SCAN": {"electrons": 2.462, "holes": -0.667}, "HSE06": {"electrons": 2.578, "holes": -0.895}, "dielectric-dependent hybrid": {"electrons": 2.587, "holes": -0.726}, "that hybrid with spin–orbit coupling": {"electrons": 2.014, "holes": -0.718}}, "calculated_alignment": "staggered (type II)", "layers": [{"material": "KNbO₃", "is_an_ordered_model_of_an_alloy": false, "strains_along_the_cell_vectors_in_the_plane_percent": [-0.16, -0.16], "principal_strains_in_the_plane_percent": [-0.16, -0.16], "strain_along_the_growth_percent": 0.06, "mean_bonds_A": {"Nb–O": 1.996}, "mean_B_O_B_angles_degrees": {"in the plane": 180.0, "across the plane": 180.0}, "electronic_permittivity_r2scan": 5.73, "share_of_exact_exchange": 0.175, "orbitals_of_the_edges_r2scan": {"valence": {"O 2p": 1.0}, "conduction": {"Nb 4d": 1.0}}, "gap_eV": {"r²SCAN": 1.952, "HSE06": 2.834, "dielectric-dependent hybrid": 2.947, "that hybrid with spin–orbit coupling": 2.902}, "structure_before_relaxing_A": {"symbols": ["O", "O", "O", "O", "O", "O", "O", "O", "O", "O", "O", "O", "Nb", "Nb", "Nb", "Nb", "K", "K", "K", "K"], "cell": [[5.643, 0.0, 0.0], [0.0, 5.643, 0.0], [0.0, 0.0, 7.999645]], "positions": [[1.269675, 1.551825, -0.20002], [4.091175, 1.269675, 0.20002], [1.551825, 4.373325, -0.20002], [4.373325, 4.091175, 0.20002], [0.28211, 0.0, 1.999911], [2.53939, 2.8215, 1.999911], [1.269675, 1.551825, 4.199842], [4.091175, 1.269675, 3.799803], [1.551825, 4.373325, 4.199842], [4.373325, 4.091175, 3.799803], [-0.28211, 0.0, 5.999734], [3.10361, 2.8215, 5.999734], [0.0, 0.0, 0.0], [2.8215, 2.8215, 0.0], [0.0, 0.0, 3.999823], [2.8215, 2.8215, 3.999823], [2.8215, 0.0, 1.999911], [0.0, 2.8215, 1.999911], [2.8215, 0.0, 5.999734], [0.0, 2.8215, 5.999734]]}, "structure_after_relaxing_A": {"symbols": ["O", "O", "O", "O", "O", "O", "O", "O", "O", "O", "O", "O", "Nb", "Nb", "Nb", "Nb", "K", "K", "K", "K"], "cell": [[5.643, 0.0, 0.0], [0.0, 5.643, 0.0], [0.0, 0.0, 7.997081]], "positions": [[1.410723, 1.410778, 7.997016], [4.232223, 1.410722, 6.5e-05], [1.410777, 4.232278, 7.997016], [4.232277, 4.232222, 6.5e-05], [0.000109, 3e-06, 1.99927], [2.821391, 2.821503, 1.99927], [1.410723, 1.410778, 3.998606], [4.232223, 1.410722, 3.998476], [1.410777, 4.232278, 3.998606], [4.232277, 4.232222, 3.998476], [5.642891, -3e-06, 5.997811], [2.821609, 2.821497, 5.997811], [0.0, 0.0, 0.0], [2.8215, 2.8215, 0.0], [0.0, 0.0, 3.998541], [2.8215, 2.8215, 3.998541], [2.821574, 6e-06, 1.99927], [-7.4e-05, 2.821506, 1.99927], [2.821426, -6e-06, 5.997811], [7.4e-05, 2.821494, 5.997811]]}}, {"material": "Y₀.₅Bi₀.₅ScO₃", "is_an_ordered_model_of_an_alloy": true, "strains_along_the_cell_vectors_in_the_plane_percent": [0.12, 0.12], "principal_strains_in_the_plane_percent": [0.12, 0.12], "strain_along_the_growth_percent": -0.18, "mean_bonds_A": {"Sc–O": 2.111}, "mean_B_O_B_angles_degrees": {"in the plane": 142.5, "across the plane": 139.8}, "electronic_permittivity_r2scan": 5.16, "share_of_exact_exchange": 0.194, "orbitals_of_the_edges_r2scan": {"valence": {"O 2p": 0.823, "Bi 6s": 0.171}, "conduction": {"O 2s": 0.056, "O 2p": 0.095, "Sc 4s": 0.007, "Sc 3d": 0.357, "Y 4d": 0.122, "Bi 6p": 0.359}}, "gap_eV": {"r²SCAN": 3.747, "HSE06": 4.516, "dielectric-dependent hybrid": 4.809, "that hybrid with spin–orbit coupling": 4.199}, "structure_before_relaxing_A": {"symbols": ["O", "O", "O", "O", "O", "O", "O", "O", "O", "O", "O", "O", "Sc", "Sc", "Sc", "Sc", "Y", "Bi", "Y", "Bi"], "cell": [[5.643, 0.0, 0.0], [0.0, 5.643, 0.0], [0.0, 0.0, 7.964067]], "positions": [[1.269675, 1.551825, -0.199114], [4.091175, 1.269675, 0.199114], [1.551825, 4.373325, -0.199114], [4.373325, 4.091175, 0.199114], [0.282132, 0.0, 1.991017], [2.539368, 2.8215, 1.991017], [1.269675, 1.551825, 4.181148], [4.091175, 1.269675, 3.782919], [1.551825, 4.373325, 4.181148], [4.373325, 4.091175, 3.782919], [-0.282132, 0.0, 5.97305], [3.103632, 2.8215, 5.97305], [0.0, 0.0, 0.0], [2.8215, 2.8215, 0.0], [0.0, 0.0, 3.982033], [2.8215, 2.8215, 3.982033], [2.8215, 0.0, 1.991017], [0.0, 2.8215, 1.991017], [2.8215, 0.0, 5.97305], [0.0, 2.8215, 5.97305]]}, "structure_after_relaxing_A": {"symbols": ["O", "O", "O", "O", "O", "O", "O", "O", "O", "O", "O", "O", "Sc", "Sc", "Sc", "Sc", "Y", "Bi", "Y", "Bi"], "cell": [[5.643, 0.0, 0.0], [0.0, 5.643, 0.0], [0.0, 0.0, 7.956051]], "positions": [[1.124785, 1.697069, 7.430091], [3.865414, 1.060562, 0.469995], [1.777586, 4.582438, 7.486056], [4.518215, 3.945931, 0.52596], [0.710703, 0.172646, 1.989013], [2.165961, 3.127188, 1.989013], [1.124785, 1.697069, 4.503986], [3.865414, 1.060562, 3.50803], [1.777586, 4.582438, 4.448021], [4.518215, 3.945931, 3.452065], [4.932297, -0.172646, 5.967038], [3.477039, 2.515812, 5.967038], [0.0, 0.0, 0.0], [2.8215, 2.8215, 0.0], [0.0, 0.0, 3.978026], [2.8215, 2.8215, 3.978026], [2.88206, -0.291757, 1.989013], [-0.080064, 2.603596, 1.989013], [2.76094, 0.291757, 5.967038], [0.080064, 3.039404, 5.967038]]}}], "superlattice": {"thicknesses_A": {"KNbO₃": 22.0, "Y₀.₅Bi₀.₅ScO₃": 25.9}, "atoms_held": [1, 3, 6, 8, 11, 14, 17, 20, 23, 26, 29, 31, 34, 36, 39, 42, 45, 48, 51, 53, 56, 59, 63, 66, 70, 73, 76, 79, 82, 85, 89, 92, 95, 98, 102, 105, 108, 111, 115, 118], "structure_before_relaxing_A": {"symbols": ["O", "O", "O", "O", "O", "O", "O", "O", "O", "O", "O", "O", "O", "O", "O", "O", "O", "O", "O", "O", "O", "O", "O", "O", "O", "O", "O", "O", "O", "O", "O", "O", "O", "Nb", "Nb", "Nb", "Nb", "Nb", "Nb", "Nb", "Nb", "Nb", "Nb", "Nb", "K", "K", "K", "K", "K", "K", "K", "K", "K", "K", "K", "O", "O", "O", "O", "O", "O", "O", "O", "O", "O", "O", "O", "O", "O", "O", "O", "O", "O", "O", "O", "O", "O", "O", "O", "O", "O", "O", "O", "O", "O", "O", "O", "O", "O", "O", "O", "O", "O", "O", "Sc", "Sc", "Sc", "Sc", "Sc", "Sc", "Sc", "Sc", "Sc", "Sc", "Sc", "Sc", "Sc", "Y", "Y", "Y", "Bi", "Bi", "Bi", "Y", "Y", "Y", "Y", "Bi", "Bi", "Bi"], "cell": [[5.643, 0.0, 0.0], [0.0, 5.643, 0.0], [0.0, 0.0, 47.849138]], "positions": [[1.410723, 1.410778, 47.849073], [1.410723, 1.410778, 7.997016], [1.410723, 1.410778, 15.994097], [4.232223, 1.410722, 7.997146], [4.232223, 1.410722, 15.994227], [1.410777, 4.232278, 47.849073], [1.410777, 4.232278, 7.997016], [1.410777, 4.232278, 15.994097], [4.232277, 4.232222, 7.997146], [4.232277, 4.232222, 15.994227], [0.000109, 3e-06, 1.99927], [0.000109, 3e-06, 9.996351], [0.000109, 3e-06, 17.993432], [2.821391, 2.821503, 1.99927], [2.821391, 2.821503, 9.996351], [2.821391, 2.821503, 17.993432], [1.410723, 1.410778, 3.998606], [1.410723, 1.410778, 11.995687], [1.410723, 1.410778, 19.992768], [4.232223, 1.410722, 3.998476], [4.232223, 1.410722, 11.995557], [4.232223, 1.410722, 19.992638], [1.410777, 4.232278, 3.998606], [1.410777, 4.232278, 11.995687], [1.410777, 4.232278, 19.992768], [4.232277, 4.232222, 3.998476], [4.232277, 4.232222, 11.995557], [4.232277, 4.232222, 19.992638], [5.642891, 5.642997, 5.997811], [5.642891, 5.642997, 13.994892], [2.821609, 2.821497, 5.997811], [2.821609, 2.821497, 13.994892], [2.821609, 2.821497, 21.991973], [-0.0, -0.0, -0.0], [-0.0, -0.0, 7.997081], [-0.0, -0.0, 15.994162], [2.8215, 2.8215, 7.997081], [2.8215, 2.8215, 15.994162], [-0.0, -0.0, 3.998541], [-0.0, -0.0, 11.995622], [-0.0, -0.0, 19.992703], [2.8215, 2.8215, 3.998541], [2.8215, 2.8215, 11.995622], [2.8215, 2.8215, 19.992703], [2.821574, 6e-06, 1.99927], [2.821574, 6e-06, 9.996351], [2.821574, 6e-06, 17.993432], [5.642926, 2.821506, 1.99927], [5.642926, 2.821506, 9.996351], [5.642926, 2.821506, 17.993432], [2.821426, 5.642994, 5.997811], [2.821426, 5.642994, 13.994892], [7.4e-05, 2.821494, 5.997811], [7.4e-05, 2.821494, 13.994892], [7.4e-05, 2.821494, 21.991973], [1.124785, 1.697069, 23.455025], [1.124785, 1.697069, 31.411076], [1.124785, 1.697069, 39.367127], [3.865414, 1.060562, 24.45098], [3.865414, 1.060562, 32.407031], [3.865414, 1.060562, 40.363082], [3.865414, 1.060562, 0.469995], [1.777586, 4.582438, 23.51099], [1.777586, 4.582438, 31.467041], [1.777586, 4.582438, 39.423092], [4.518215, 3.945931, 24.506945], [4.518215, 3.945931, 32.462996], [4.518215, 3.945931, 40.419047], [4.518215, 3.945931, 0.52596], [0.710703, 0.172646, 25.969998], [0.710703, 0.172646, 33.926049], [0.710703, 0.172646, 41.8821], [2.165961, 3.127188, 25.969998], [2.165961, 3.127188, 33.926049], [2.165961, 3.127188, 41.8821], [1.124785, 1.697069, 28.484971], [1.124785, 1.697069, 36.441022], [1.124785, 1.697069, 44.397073], [3.865414, 1.060562, 27.489015], [3.865414, 1.060562, 35.445066], [3.865414, 1.060562, 43.401117], [1.777586, 4.582438, 28.429006], [1.777586, 4.582438, 36.385057], [1.777586, 4.582438, 44.341108], [4.518215, 3.945931, 27.43305], [4.518215, 3.945931, 35.389101], [4.518215, 3.945931, 43.345152], [4.932297, 5.470354, 21.991972], [4.932297, 5.470354, 29.948023], [4.932297, 5.470354, 37.904074], [4.932297, 5.470354, 45.860125], [3.477039, 2.515812, 29.948023], [3.477039, 2.515812, 37.904074], [3.477039, 2.515812, 45.860125], [-0.0, -0.0, 23.980985], [-0.0, -0.0, 31.937036], [-0.0, -0.0, 39.893087], [2.8215, 2.8215, 23.980985], [2.8215, 2.8215, 31.937036], [2.8215, 2.8215, 39.893087], [2.8215, 2.8215, -0.0], [-0.0, -0.0, 27.959011], [-0.0, -0.0, 35.915062], [-0.0, -0.0, 43.871113], [2.8215, 2.8215, 27.959011], [2.8215, 2.8215, 35.915062], [2.8215, 2.8215, 43.871113], [2.88206, 5.351243, 25.969998], [2.88206, 5.351243, 33.926049], [2.88206, 5.351243, 41.8821], [5.562936, 2.603596, 25.969998], [5.562936, 2.603596, 33.926049], [5.562936, 2.603596, 41.8821], [2.76094, 0.291757, 21.991972], [2.76094, 0.291757, 29.948023], [2.76094, 0.291757, 37.904074], [2.76094, 0.291757, 45.860125], [0.080064, 3.039404, 29.948023], [0.080064, 3.039404, 37.904074], [0.080064, 3.039404, 45.860125]]}, "structure_after_relaxing_A": {"symbols": ["O", "O", "O", "O", "O", "O", "O", "O", "O", "O", "O", "O", "O", "O", "O", "O", "O", "O", "O", "O", "O", "O", "O", "O", "O", "O", "O", "O", "O", "O", "O", "O", "O", "Nb", "Nb", "Nb", "Nb", "Nb", "Nb", "Nb", "Nb", "Nb", "Nb", "Nb", "K", "K", "K", "K", "K", "K", "K", "K", "K", "K", "K", "O", "O", "O", "O", "O", "O", "O", "O", "O", "O", "O", "O", "O", "O", "O", "O", "O", "O", "O", "O", "O", "O", "O", "O", "O", "O", "O", "O", "O", "O", "O", "O", "O", "O", "O", "O", "O", "O", "O", "Sc", "Sc", "Sc", "Sc", "Sc", "Sc", "Sc", "Sc", "Sc", "Sc", "Sc", "Sc", "Sc", "Y", "Y", "Y", "Bi", "Bi", "Bi", "Y", "Y", "Y", "Y", "Bi", "Bi", "Bi"], "cell": [[5.643, 0.0, 0.0], [0.0, 5.643, 0.0], [0.0, 0.0, 47.849138]], "positions": [[1.171302, 1.526762, 47.389637], [1.410723, 1.410778, 7.997016], [1.367569, 1.410364, 15.962505], [4.232223, 1.410722, 7.997146], [4.191164, 1.408244, 16.017795], [1.621851, 4.515097, 47.342472], [1.410777, 4.232278, 7.997016], [1.370228, 4.22653, 15.970043], [4.232277, 4.232222, 7.997146], [4.186747, 4.228508, 16.034291], [0.121832, 0.014734, 1.942456], [0.000109, 3e-06, 9.996351], [0.077439, -0.003605, 18.000672], [2.726638, 2.849389, 2.063542], [2.821391, 2.821503, 9.996351], [2.694512, 2.776324, 17.990023], [1.407949, 1.417416, 4.043322], [1.410723, 1.410778, 11.995687], [1.493566, 1.264244, 20.270557], [4.242312, 1.424952, 3.973331], [4.232223, 1.410722, 11.995557], [4.257916, 1.400292, 19.826886], [1.400682, 4.258171, 4.043039], [1.410777, 4.232278, 11.995687], [1.438305, 4.22057, 20.155786], [4.244452, 4.266373, 3.971998], [4.232277, 4.232222, 11.995557], [4.233791, 4.208372, 19.834711], [5.625863, 5.648429, 5.994442], [5.642891, 5.642997, 13.994892], [2.835491, 2.835291, 6.01955], [2.821609, 2.821497, 13.994892], [3.122989, 2.66485, 21.87225], [-0.095247, 0.025705, 0.026846], [0.0, 0.0, 7.997081], [0.112246, 0.005303, 16.00086], [2.8215, 2.8215, 7.997081], [2.918191, 2.823439, 15.993783], [0.008541, -0.118048, 4.04687], [0.0, 0.0, 11.995622], [-0.036652, 0.1176, 20.021805], [2.816781, 2.69359, 3.963117], [2.8215, 2.8215, 11.995622], [2.848032, 2.963267, 19.987216], [2.80417, -0.062918, 2.050295], [2.821574, 6e-06, 9.996351], [2.835546, 0.030474, 17.972717], [5.650044, 2.756413, 2.069161], [5.642926, 2.821506, 9.996351], [5.663439, 2.852615, 17.965063], [2.824456, 5.614396, 6.016682], [2.821426, 5.642994, 13.994892], [-0.002438, 2.79042, 6.016941], [7.4e-05, 2.821494, 13.994892], [0.025229, 2.96663, 21.995902], [1.3294, 1.574616, 23.583315], [1.124785, 1.697069, 31.411076], [1.13056, 1.693458, 39.356422], [3.950511, 1.077861, 24.250701], [3.865414, 1.060562, 32.407031], [3.870968, 1.070171, 40.365107], [3.988341, 1.069406, 0.056404], [1.88869, 4.631713, 23.5565], [1.777586, 4.582438, 31.467041], [1.769628, 4.576203, 39.405005], [4.534308, 3.995838, 24.523752], [4.518215, 3.945931, 32.462996], [4.50717, 3.960782, 40.429608], [4.614369, 3.938625, 0.065067], [0.743188, 0.131797, 25.988163], [0.710703, 0.172646, 33.926049], [0.727554, 0.167909, 41.853297], [2.194022, 3.168563, 25.972465], [2.165961, 3.127188, 33.926049], [2.161617, 3.135992, 41.863822], [1.159834, 1.695616, 28.486283], [1.124785, 1.697069, 36.441022], [1.175928, 1.657361, 44.392716], [3.905311, 1.093633, 27.403152], [3.865414, 1.060562, 35.445066], [3.888827, 1.061025, 43.40506], [1.775586, 4.56834, 28.470239], [1.777586, 4.582438, 36.385057], [1.804838, 4.59907, 44.300718], [4.552614, 3.951642, 27.432817], [4.518215, 3.945931, 35.389101], [4.546564, 3.934184, 43.36422], [5.131175, 5.602325, 21.906421], [4.930692, 5.477157, 29.94073], [4.932297, 5.470354, 37.904074], [5.010763, 5.441805, 45.815102], [3.489152, 2.514013, 29.94308], [3.477039, 2.515812, 37.904074], [3.405025, 2.571693, 45.817729], [0.132208, 0.005639, 24.008221], [0.0, 0.0, 31.937036], [0.003605, 0.005566, 39.880629], [2.800478, 2.867239, 23.994988], [2.8215, 2.8215, 31.937036], [2.81626, 2.82532, 39.884952], [2.841087, 2.882421, -0.01598], [0.02457, 0.016725, 27.951696], [0.0, 0.0, 35.915062], [0.049703, 0.020782, 43.816377], [2.845075, 2.840907, 27.957579], [2.8215, 2.8215, 35.915062], [2.785242, 2.821915, 43.844137], [2.937466, 5.391363, 25.882088], [2.88206, 5.351243, 33.926049], [2.897625, 5.355164, 41.884644], [5.586003, 2.655947, 25.947606], [5.562936, 2.603596, 33.926049], [5.54825, 2.616256, 41.875804], [2.854835, 0.39941, 22.2075], [2.758011, 0.29692, 29.962381], [2.76094, 0.291757, 37.904074], [2.740912, 0.328532, 45.816377], [0.101295, 3.053407, 29.932848], [0.080064, 3.039404, 37.904074], [-0.026961, 3.112305, 45.880583]]}}, "run_times": ["r²SCAN relaxation of a strained layer in the DFT code, 4 runs (20 atoms): 28 to 102 s each on 16 vCPUs (AMD EPYC, Intel Xeon).", "r²SCAN bands and permittivity of a strained layer in the DFT code, 2 runs (20 atoms): 53 to 148 s each on 16 vCPUs (Intel Xeon).", "r²SCAN, HSE06, dielectric-dependent hybrid and spin–orbit levels of a strained layer in the DFT code, 2 runs (20 atoms): 128 to 575 s each on 16 vCPUs (Intel Xeon).", "r²SCAN relaxation of the superlattice (120 atoms): 388 s on 16 vCPUs (Intel Xeon)."]}